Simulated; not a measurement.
{"formula": "Zr8O3N2", "space_group": "C2/m", "property": "electric field gradients and quadrupole couplings", "method": {"name": "r²SCAN", "program": "dft", "known_error": "In our tests on 74 crystals, 83 quadrupole couplings of various elements lay typically 10% from the measured ones, and within 25% four times in five, though small ones can be far off."}, "notes": ["The gradients are for atoms at rest. Vzz is the tensor's principal value of largest size. A coupling is the size of eQVzz/h, for the isotope's tabulated quadrupole moment Q (Stone, IAEA, INDC(NDS)-0833, 2021). A site's number counts its element's sites in the structure's order."], "caution": "Some of these results are doubtful; see the notes after them.", "values": {"sites": {"Zr1": {"Vzz_1e21_V_per_m2": -5.56, "asymmetry": 0.39, "isotope": "91Zr", "quadrupole_coupling_size_MHz": 23.7, "highest_NQR_line_MHz": 6.91}, "Zr2": {"Vzz_1e21_V_per_m2": -6.1, "asymmetry": 0.92, "isotope": "91Zr", "quadrupole_coupling_size_MHz": 25.9, "highest_NQR_line_MHz": 6.95}, "Zr3": {"Vzz_1e21_V_per_m2": -4.63, "asymmetry": 0.49, "isotope": "91Zr", "quadrupole_coupling_size_MHz": 19.7, "highest_NQR_line_MHz": 5.66}, "O1": {"Vzz_1e21_V_per_m2": 2.26, "asymmetry": 0.74, "isotope": "17O", "quadrupole_coupling_size_MHz": 1.4, "highest_NQR_line_MHz": 0.385}, "O2": {"Vzz_1e21_V_per_m2": -1.54, "asymmetry": 0.33, "isotope": "17O", "quadrupole_coupling_size_MHz": 0.956, "highest_NQR_line_MHz": 0.281}, "N": {"Vzz_1e21_V_per_m2": -0.91, "asymmetry": 0.26, "Vzz_axis": "at 69° to its shortest bond (to Zr)", "isotope": "14N", "quadrupole_coupling_size_MHz": 0.45, "highest_NQR_line_MHz": 0.366}}}, "structure": {"cell": {"a": 10.509, "b": 6.49, "c": 5.663, "beta": 90.32}, "sites": [["Zr", "4i", 0.1308, 0, 0.3236], ["Zr", "4i", 0.3708, 0, 0.6709], ["Zr", "8j", 0.1284, 0.248, 0.8413], ["O", "2a", 0, 0, 0], ["O", "4h", 0, 0.245, 0.5], ["N", "4i", 0.2572, 0, 0.0035]], "relaxed_in": "r²SCAN", "starting_structure": "a calculated one from the Alexandria database"}, "ground_state": {"method": "r²SCAN", "program": "dft", "energy_above_hull_meV_per_atom": 56, "magnetic_order": "none"}, "notes_on_the_results": {"notes": ["By Löwdin's projections, N's p orbital along the axis of Vzz holds 1.41 electrons, and the two across it 1.38 each on average. These counts move charge from anions to cations, so they compare only between sites with like neighbours, and to about 0.03 electron. In our tests an imbalance of under 0.2 electron followed the gradient poorly.", "At Zr1, Zr2, Zr3, O1 and O2, a coarser mesh of k-points may change the gradient by up to a quarter, or by 0.04 × 10²¹ V/m² where it is small.", "Where the asymmetry is near 1, Vzz's sign and axis say little."]}, "run_times": {"this_property": ["r²SCAN single point with electric field gradients, 2 runs (13 atoms): 10 s (480 k-points) and 19 s (960 k-points) on 16 vCPUs (AMD EPYC).", "r²SCAN single point (13 atoms, 480 k-points): 14 s on 16 vCPUs (AMD EPYC).", "Together these used 11 vCPU-minutes."]}}